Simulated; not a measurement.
{"formula": "Pb2GdSbO6", "space_group": "C2/m", "property": "refractive index and optical absorption", "method": {"name": "r²SCAN by independent particles, moved to HSE06's gap, without excitons, local fields, phonons or spin–orbit coupling", "program": "dft", "known_error": "We have no test on magnets, and in our tests on 54 other crystals with direct gaps over 1.2 eV, it missed the refractive index measured below the gap by 3% on average."}, "notes": ["Spin–orbit coupling, which is left out, narrows the band gap by an estimated 0.29 eV, and may move the onsets by as much.", "The onsets share the error of HSE06's gap. In our tests on 56 compounds of Tl, Pb or Bi, HSE06 without spin–orbit coupling missed the measured gap by 0.5 eV on average, and was usually too wide.", "Coordinates of k are in the reciprocal axes of the conventional cell.", "The remaining notes are on the crystal's structure and ground state.", "The gap in r²SCAN is typically 20 to 30% too narrow, by our tests.", "With spin–orbit coupling a gap in r²SCAN is usually too narrow, so it needn't be nearer the real one than the gap without.", "r²SCAN can choose the wrong magnetic order, or give one to a crystal that really has none."], "caution": "The crystal's structure or ground state is in some doubt; see the notes after the results.", "values": {"refractive_index_at_long_wavelengths": 2.26, "electronic_permittivity": 5.11, "refractive_index_at_589_nm": 2.34, "refractive_index_at_589_nm_by_polarisation": {"nearly perpendicular to the ab plane": 2.34, "along b": 2.34, "at 9° from a": 2.35}, "birefringence_at_long_wavelengths": 0.012, "birefringence_at_589_nm": 0.017, "abbe_number": 21, "onset_of_direct_absorption_at_1_per_μm_eV": 3.49, "onset_above_band_gap_eV": 0.23, "onset_of_direct_absorption_at_10_per_μm_eV": 4.4, "direct_absorption_at_589_nm_per_μm": 0, "efficiency_of_an_ideal_solar_cell_0.5_μm_thick_by_direct_absorption_percent": 1.1}, "structure": {"cell": {"a": 10.056, "b": 5.879, "c": 6.018, "beta": 124.6}, "sites": [["Pb", "4i", 0.244, 0, 0.7166], ["Gd", "2a", 0, 0, 0], ["Sb", "2d", 0, 0.5, 0.5], ["O", "4i", 0.2699, 0, 0.194], ["O", "8j", 0.052, 0.2613, 0.3229]], "relaxed_in": "r²SCAN", "starting_structure": "a calculated one, made by putting other elements into a structure from the Materials Project or the Crystallography Open Database and relaxing it with the learned potential PET-OMat"}, "ground_state": {"method": "r²SCAN", "program": "dft", "energy_above_hull_meV_per_atom": 40, "magnetic_order": "ferromagnetic", "kind_of_order_is_decided_in_this_method": false}, "notes_on_the_results": {"notes": ["Every transition is moved up by 0.65 eV, which makes the least direct gap 3.44 eV, as in HSE06. The band gap in HSE06 is 3.26 eV, and without a phonon or the flip of a spin nothing is absorbed between the two.", "The transition across r²SCAN's least direct gap, at the zone-boundary point k = (1, 0, 0), is allowed: its Kane energy 2|p|²/m is 4.80 eV, as a mean over polarisations. That is summed over the 2 transitions within about 0.03 eV of the lowest.", "Some polarisation reaches 1 per μm at 3.45 eV, and at 4.13 eV all of them do, a spread of 0.68 eV. The first polarisation lies perpendicular to the bc plane and the last along b, 90° apart.", "Up to 10 eV, the mean ε₂, smoothed by 0.1 eV, has a peak of 7.9 at 6.9 eV.", "In a magnet one shift for all transitions is crude, and those within an ion's own shell, which colour many such crystals, are missing. If p, d or f levels of Pb and Sb form a band edge, spin–orbit coupling mixes them, which can shrink the spread between polarisations. r²SCAN misplaces the f levels of Gd, so the transitions from or to them are unreliable.", "The remaining notes are on the crystal's structure and ground state.", "Another structure of this formula, one built by analogy with a form of Pb₂TmSbO₆, in space group C2/c, lies 12 meV per atom below the crystal.", "The magnetic order is undecided, since the lowest states are too close to rank with confidence."]}, "run_times": {"this_property": ["HSE06 single point with band energies (10 atoms, 48 k-points, bands at 4 k-points, spin-polarised): 25 s on 16 vCPUs (Intel Xeon).", "r²SCAN single point with independent-particle optics (10 atoms, 288 k-points, 144-point k-mesh for the optics, 96 bands, k·p interpolation between the k-points, spin-polarised): 31 s on 16 vCPUs (Intel Xeon).", "r²SCAN single point with independent-particle optics (10 atoms, 288 k-points, 1 k-point for the optics, 29 empty bands, spin-polarised): 54 s on 16 vCPUs (Intel Xeon).", "Together these used 29 vCPU-minutes."]}}